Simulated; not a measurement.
{"formula": "Ni3Al", "space_group": "Pm-3m", "property": "the thermal expansion, the Grüneisen parameter, and the volume and bulk modulus when warm", "method": {"name": "quasi-harmonic phonons, starting from the crystal as relaxed in r²SCAN", "program": "The DFT code; the learned potential PET-OMat", "settings": {"functional": "r2SCAN", "axes": false}, "run_in": "r²SCAN", "by_quantity": ["bulk modulus: r²SCAN, Reuss's bound at 300 K", "Grüneisen parameter, linear thermal expansion: r²SCAN, quasi-harmonic to first order, at 300 K", "heat capacity: r²SCAN, quasi-harmonic to first order, at constant pressure, with the electrons' part, if any, at 300 K", "mean linear thermal expansion: r²SCAN, quasi-harmonic to first order"], "in_general": "Phonons at a few wavevectors are calculated with the crystal pulled and pushed, after relaxing it in the chosen functional. Grüneisen's relation gives the expansion, at the volume of 0 K. Further anharmonicity and magnetic disorder are left out. For 50 simple crystals at 300 K, PBEsol and r²SCAN were typically 5–10% off measurement, and one time in ten a quarter off (Adachi, 2009; Corruccini and Gniewek, 1961; others). The DFT code gives the forces and stresses. Our own scripts take the compliance and the phonons by finite differences, and sum over the modes. Learned potentials, on structures that they relaxed, usually guide the choice of wavevectors and swelling.", "caveats": ["Learned potentials only chose its wavevectors and screened its stability.", "Here the full approximation takes each frequency as a straight line in the strain. In our test on seven cubic crystals, a fifth to a third of its rise over the first-order value came from that simplification.", "This first-order formula was chosen here over the full quasi-harmonic one because it matched measured expansions better, and this crystal may have been among those compared."]}, "notes": ["Thermal expansion, quasi-harmonic to first order, in the DFT code with r²SCAN. The phonons are frozen waves at 3 special wavevectors, in supercells of up to 16 atoms, with the crystal pulled and pushed by up to 0.8%. The wavevectors were chosen by the learned potential PET-OMat, which gives 10.9 × 10⁻⁶/K for the mean coefficient, on a structure that the potential relaxed and DFT didn't. In our tests such a set typically missed a denser one's mean coefficient by 1%, and one time in ten by 4%."], "caution": "Some of these results are doubtful; see the notes after them.", "structure": {"cell": {"a": 3.526}, "sites": [["Ni", "3c", 0, 0.5, 0.5], ["Al", "1a", 0, 0, 0]], "relaxed_in": "r²SCAN", "starting_structure": "a calculated one from the Materials Project"}, "values": {"mean_linear_thermal_expansion_at_300_K_by_r²SCAN_in_10⁻⁶/K": 10.4, "mean_linear_thermal_expansion_from_300_to_1000_K_by_r²SCAN_in_10⁻⁶/K": 11.3, "mean_Grüneisen_parameter_at_300_K_by_r²SCAN": 1.79, "thermal_pressure_coefficient_at_300_K_by_r²SCAN_in_MPa/K": 6.14, "Reuss_bulk_modulus_at_300_K_by_r²SCAN_in_GPa": "193.0 (and 201.9 at 0 K without vibrations)", "heat_capacity_at_constant_pressure_at_300_K_by_r²SCAN_in_J/(K·mol_of_atoms)": 23.2, "volume_at_300_K_with_vibrations_by_r²SCAN_in_Å³_per_atom": "11.09 (and 10.96 without them)", "mean_linear_thermal_expansion_at_300_K_in_the_full_quasi-harmonic_approximation_by_r²SCAN_in_10⁻⁶/K": 10.9, "share_of_the_positive_part_of_the_expansion_at_300_K_that_modes_with_a_negative_Grüneisen_parameter_cancel_by_r²SCAN_in_%": 0}, "notes_on_the_results": {"notes": ["At 300 K the mean linear coefficient is 10.4 × 10⁻⁶/K. The mean coefficient is 5.1 at 100 K, 9.1 at 200 K, 10.9 at 400 K, 11.2 at 500 K, 11.4 at 700 K, 11.6 at 1000 K and 11.7 at 1300 K, and averages 11.3 from 300 to 1000 K. The modes and the stiffness are kept as at 0 K, so a real crystal's coefficient usually rises further when hot.", "At 300 K the coefficient is the mean Grüneisen parameter, 1.79, times the heat capacity, 3.44 J/(K cm³), over three times the bulk modulus, 197.4 GPa by Reuss's bound, all at the volume that zero-point motion gives at 0 K. The first two multiply to the thermal pressure coefficient, by which the pressure rises at fixed volume: 6.14 MPa/K. The full quasi-harmonic approximation, which lets the crystal soften as it swells, gives 10.9 × 10⁻⁶/K, which is no surer. Here the full approximation takes each frequency as a straight line in the strain. In our test on seven cubic crystals, a fifth to a third of its rise over the first-order value came from that simplification.", "The lowest third of the modes, at 153 cm⁻¹ on average and with 92% of their kinetic energy on Ni, have a Grüneisen parameter of 1.61, and add 3.3 × 10⁻⁶/K to the mean coefficient. For the middle third (218 cm⁻¹, 91% on Ni) those are 1.86 and 3.6, and for the highest (315 cm⁻¹, 58% on Al) 1.96 and 3.4. In our test, a finer set of wavevectors typically moved such a parameter by under 0.1, but by up to 0.4, and a frequency by up to 6%. The electrons add 0.1 × 10⁻⁶/K to the mean coefficient. No mode at these wavevectors has a negative Grüneisen parameter.", "Zero-point motion changes the static crystal's volume by +0.58%, and warming to 300 K by a further +0.57%, which makes 11.09 Å³ per atom. That takes the bulk modulus from the static crystal's 201.9 GPa to 193.0. The heat capacity at 300 K is 22.8 J/(K·mol of atoms) at constant volume, and 23.2 at constant pressure. Of each, 0.4 is the electrons'.", "The calculated modes' frequencies follow, in cm⁻¹ at the volume of 0 K, with each one's Grüneisen parameter under an even pressure in brackets. At q = (1/4, 0, 0), which stands for 25.0% of the zone: 2 × 96 (1.59), 132 (1.89), 2 × 207 (1.82), 215 (1.82), 242 (1.86), 2 × 246 (1.96), 331 (1.91), 2 × 334 (1.95). At q = (1/2, 1/4, 0), which stands for 50.0% of the zone: 149 (1.42), 154 (1.51), 177 (1.85), 195 (1.66), 195 (1.87), 205 (1.74), 244 (2.06), 249 (2.07), 261 (2.11), 320 (1.79), 328 (1.89), 329 (1.85). At q = (1/2, 1/2, 1/4), which stands for 25.0% of the zone: 142 (1.20), 2 × 156 (1.53), 159 (1.53), 2 × 180 (1.82), 185 (1.75), 202 (1.88), 289 (2.25), 342 (1.96), 2 × 345 (1.99). Here q is in the reciprocal axes of the conventional cell.", "In DFT the crystal is stable at the wavevectors that were calculated, near the volume that zero-point motion gives it, and hasn't been tested elsewhere. The electrons are smeared by 0.25 eV, which can hide an instability that comes from states near the Fermi level. The crystal is stable throughout the zone in the learned potential PET-OMat, on a structure that the potential relaxed and DFT didn't. Left out are defects, melting and other changes of phase, and any anharmonicity beyond the modes' shift with strain. The spins keep their order at 0 K, so what its loss does to the volume, which makes Invar and other magnets shrink, is left out too. In our test the first-order coefficient in plain r²SCAN was 15% too low for Ti, and 11% for Cu."], "on_the_method": {"caveats": ["The crystal is stable throughout the zone in the learned potential PET-OMat, on a structure that the potential relaxed and DFT didn't. Left out are defects, melting and other changes of phase, and any anharmonicity beyond the modes' shift with strain. The spins keep their order at 0 K, so what its loss does to the volume, which makes Invar and other magnets shrink, is left out too. In our test the first-order coefficient in plain r²SCAN was 15% too low for Ti, and 11% for Cu.", "The wavevectors were chosen by the learned potential PET-OMat, which gives 10.9 × 10⁻⁶/K for the mean coefficient, on a structure that the potential relaxed and DFT didn't. In our tests such a set typically missed a denser one's mean coefficient by 1%, and one time in ten by 4%.", "For the middle third (218 cm⁻¹, 91% on Ni) those are 1.86 and 3.6, and for the highest (315 cm⁻¹, 58% on Al) 1.96 and 3.4. In our test, a finer set of wavevectors typically moved such a parameter by under 0.1, but by up to 0.4, and a frequency by up to 6%."]}}, "run_times": {"this_calculation": ["The learned potential PET-OMat, relaxation, and quasi-harmonic phonons in supercells (4-atom unit cell): 31 s on 4 vCPUs (AMD EPYC).", "r²SCAN single point, 6 runs (4 atoms, 3,456 k-points, spin-polarised): 13 to 34 s each on 4 vCPUs, summing to 2.6 min.", "r²SCAN single point, 10 runs (16 atoms, spin-polarised): from 59 s to 2.9 min (both of those: 160 k-points) on 16 vCPUs, summing to 19 min.", "Together these used 5.2 vCPU-hours."]}}